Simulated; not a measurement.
{"formula": "Rb2CaCeO4", "space_group": "P2/m", "property": "band gap", "method": {"name": "HSE06, without phonons or spin–orbit coupling, but for the values that name the coupling", "program": "dft", "known_error": "In our three tests on gaps that end in an empty f level, HSE06 without spin–orbit coupling lay 0 to 1.1 eV above the measured optical gap."}, "notes": ["Coordinates of k are in the reciprocal axes of the conventional cell."], "values": {"band_gap_eV": 4.06, "gap_type": "indirect", "valence_top_at": "zone-boundary point k = (0.5, 0.5, −0.5)", "conduction_bottom_at": "zone-boundary point k = (0.5, 0.5, 0)", "least_direct_gap_eV": 4.09, "least_direct_gap_at": "zone-boundary point k = (0.5, 0.5, −0.5)", "band_gap_with_spin_orbit_eV": 3.98}, "structure": {"cell": {"a": 6.07, "b": 3.595, "c": 6.788, "beta": 107.36}, "sites": [["Rb", "1a", 0, 0, 0], ["Rb", "1e", 0.5, 0.5, 0], ["Ca", "1f", 0, 0.5, 0.5], ["Ce", "1g", 0.5, 0, 0.5], ["O", "2m", 0.2483, 0, 0.6757], ["O", "2n", 0.285, 0.5, 0.3197]], "relaxed_in": "r²SCAN", "starting_structure": "a calculated one from the Alexandria database"}, "ground_state": {"method": "r²SCAN", "program": "dft", "energy_above_hull_meV_per_atom": 0, "band_gap_eV": 2.39, "magnetic_order": "none"}, "notes_on_the_results": {"notes": ["The gap with spin–orbit coupling is HSE06's, less the 0.08 eV that the coupling takes from the gap in r²SCAN on this structure."]}, "run_times": {"this_property": ["HSE06 single point with band energies (8 atoms, 72 k-points, bands at 5 k-points): 58 s on 16 vCPUs (AMD EPYC).", "r²SCAN+SOC single point with band energies (8 atoms, 72 k-points, with a search for the band edges over many further k-points): 10 s on 16 vCPUs (AMD EPYC).", "Together these used 18 vCPU-minutes.", "Of these, the runs added for a study of the band edges with spin–orbit coupling (methods run: r²SCAN+SOC) used 2.7 vCPU-minutes.", "A calculation may also rest on runs that weren't added for it."]}}